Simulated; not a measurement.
{"formula": "La2WO6", "space_group": "P2_12_12_1", "property": "relaxed structure and formation energy", "method": {"name": "r²SCAN", "program": "dft", "known_error": "On oxides and halides in our tests, it missed measured formation enthalpies by 0.07 eV per atom and volumes by 1% on average. Its competing phases and elements may have used any of our builds. Put on one zero, their energies agreed within 0.13 meV per atom in nine of ten, but about one magnetic run in fifty ended in another state."}, "notes": ["A learned potential took the relaxation's first steps, and DFT finished it. No distortion of lower symmetry was looked for, except any that an order of spins or orbitals brings, so the crystal may be unstable against one.", "The values with spin–orbit coupling rest on a further run, with no atom moved. All the others leave it out.", "The hull is built from a list of measured and predicted phases of these elements, in the same method. Most of those were relaxed by a learned potential and then loosely by DFT, which in a few left the potential's cell as it was.", "In our tests the cohesive energies of 22 transition metals missed by 0.4 eV per atom on average, and a compound carries its elements' errors in proportion.", "A label such as La1 counts that element's sites, in the structure's order.", "The formation energy is relative to double hcp La, bcc W and O₂ molecules.", "The relaxed crystal is itself among the listed phases, one from the Materials Project.", "In a wide-gap oxide of Ti, V, Nb, Ta, Mo or W, the gap in r²SCAN is typically 0 to 15% below the measured edge of absorption, by our tests."], "structure": {"cell": {"a": 7.517, "b": 10.39, "c": 12.809}, "sites": [["La", "4a", 0.02, 0.2229, 0.4131], ["La", "4a", 0.0676, 0.0844, 0.9154], ["La", "4a", 0.2367, 0.0476, 0.1739], ["La", "4a", 0.2387, 0.5544, 0.3657], ["W", "4a", 0.0353, 0.3778, 0.1308], ["W", "4a", 0.051, 0.7287, 0.819], ["O", "4a", 0.0011, 0.2928, 0.8162], ["O", "4a", 0.0227, 0.5576, 0.7701], ["O", "4a", 0.0256, 0.2033, 0.081], ["O", "4a", 0.0286, 0.9433, 0.0704], ["O", "4a", 0.0496, 0.5451, 0.2069], ["O", "4a", 0.0986, 0.9474, 0.4814], ["O", "4a", 0.1514, 0.2485, 0.6107], ["O", "4a", 0.1746, 0.6571, 0.9351], ["O", "4a", 0.1747, 0.3042, 0.2485], ["O", "4a", 0.1768, 0.8821, 0.8505], ["O", "4a", 0.1788, 0.8518, 0.2943], ["O", "4a", 0.2509, 0.5897, 0.5556]], "relaxed_in": "r²SCAN", "before_relaxation": {"source": "a calculated one from the Materials Project", "space_group": "P2_12_12_1", "cell": {"a": 7.56, "b": 10.536, "c": 12.899}, "sites": [["La", "4a", 0.0196, 0.2247, 0.4154], ["La", "4a", 0.0682, 0.0842, 0.9163], ["La", "4a", 0.2377, 0.0441, 0.1745], ["La", "4a", 0.2376, 0.5531, 0.3656], ["W", "4a", 0.0354, 0.3784, 0.1297], ["W", "4a", 0.0569, 0.7281, 0.8168], ["O", "4a", 0.0032, 0.2935, 0.8185], ["O", "4a", 0.0226, 0.5554, 0.7689], ["O", "4a", 0.0279, 0.2013, 0.0824], ["O", "4a", 0.0287, 0.9432, 0.0717], ["O", "4a", 0.051, 0.5458, 0.205], ["O", "4a", 0.1017, 0.9454, 0.4835], ["O", "4a", 0.1493, 0.2466, 0.6103], ["O", "4a", 0.1761, 0.6562, 0.9372], ["O", "4a", 0.1766, 0.3051, 0.2508], ["O", "4a", 0.1786, 0.8842, 0.8511], ["O", "4a", 0.1807, 0.8532, 0.2943], ["O", "4a", 0.2483, 0.5909, 0.5531]]}}, "values": {"formation_energy_eV_per_atom": -3.267, "energy_above_hull_meV_per_atom": 7, "cohesive_energy_eV_per_atom": 6.92, "band_gap_eV": 3.72, "gap_is_direct": false, "least_direct_gap_eV": 3.76, "density_g_per_cm3": 7.4, "volume_Å3_per_atom": 13.89, "magnetic_order": "none", "formation_energy_with_spin_orbit_eV_per_atom": -3.261, "band_gap_with_spin_orbit_eV": 3.63, "least_direct_gap_with_spin_orbit_eV": 3.67, "dimensions_of_bonding": 3, "is_polar": false, "nearest_neighbours_Å": {"W–O": 1.78, "La–O": 2.32}, "neighbours": {"La1": "9 O at 2.33 to 3.05 Å [1 more O at 3.33 Å]", "La2": "8 O at 2.40 to 2.67 Å", "La3": "9 O at 2.32 to 2.87 Å [1 more O at 3.29 Å]", "La4": "10 O (7 at 2.46 to 2.61 and 3 at 3.04 to 3.34 Å) [1 more O at 3.94 Å]", "W1": "6 O at 1.89 to 2.00 Å [WO₆ octahedron, angles 85 to 95°]", "W2": "6 O (5 at 1.78 to 1.91 and 1 at 2.28 Å) [WO₆ octahedron, uneven bonds, angles 76 to 104°]", "O1, O2, O3, O5, O8 and O10": "1 W at 1.90 to 2.00 Å and 3 La at 2.40 to 2.65 Å", "O4": "4 La at 2.32 to 2.49 Å", "O6": "1 W at 1.90 Å and 3 La (1 at 2.67, 1 at 2.76 and 1 at 3.05 Å)", "O7": "1 W at 1.78 Å and 2 La at 2.73 and 2.80 Å", "O9": "2 W at 1.99 and 2.28 Å (147° apart) and 2 La at 2.55 and 2.87 Å", "O11": "1 W at 1.89 Å and 4 La (2 at 2.55 to 2.59 and 2 at 3.25 to 3.33 Å)", "O12": "1 W at 1.90 Å and 2 La at 2.42 and 2.46 Å"}, "shortest_distances_of_other_pairs_Å": {"La–W": 3.38, "La–La": 3.57}, "lowest_mixture_of_other_formulas": [{"formula": "La2W2O9", "space_group": "P2_1/c", "share_of_atoms": 0.578, "formation_energy_eV_per_atom": -3.036, "structure_is_by_analogy": true}, {"formula": "La6WO12", "space_group": "R-3", "share_of_atoms": 0.422, "formation_energy_eV_per_atom": -3.503, "structure_is_from": "the Materials Project"}], "energy_above_that_mixture_meV_per_atom": -33}, "measured": ["Measured on La2WO6 (phase not stated): formation enthalpy -3.233 eV/atom.", "Measured on La2WO6 (phase not stated): formation enthalpy -2807 kJ/mol.", "Measured on La2WO6 (Pmn21): volume 15.04 Å³/atom (298 K, diffraction)."], "notes_on_the_results": {"notes": ["Through its 8 to 10 O, each La shares faces with 2 to 5 La and 0 to 1 W, edges with 0 to 4 La and 2 to 3 W, and corners with 4 to 5 La and 1 to 3 W. Through its 6 O, W1 shares edges with 7 La, and corners with 4 La and 1 W (W–O–W 147°). Through its 6 O, W2 shares faces with 3 La, edges with 2 La, and corners with 4 La and 1 W (W–O–W 147°).", "The crystal lies 7 meV per atom above another structure of this formula, one from the Materials Project in space group P2_12_12_1 too but with its atoms arranged differently. That structure has a formation energy of −3.274 eV per atom and 14.9 Å³ per atom, and is listed with 36 atoms in its primitive cell. On its own mesh of k-points, that structure's gap is 3.8 eV in r²SCAN.", "The La₂W₂O₉ in the mixture lies 4 meV per atom below a measured form, which is in space group P-1 (COD 1507758).", "No moments survive from a start with parallel spins.", "The band gap is indirect, from a point near k = (0.3, 0, 0) to a point near k = (0, 0, 0.33). At their nearest, the two edges' k-points lie 0.30 Å⁻¹ apart. The least direct gap lies at a point near k = (0.03, 0.07, 0.26). Here k is in the reciprocal axes of the conventional cell."]}, "run_times": {"relaxation_and_ground_state": ["The learned potential PET-MAD, first guess at the structure, which DFT may not use (72 atoms): 15 s on 4 vCPUs (Intel Xeon).", "r²SCAN single point, 3 runs (72 atoms): from 2.6 min (8 k-points) to 11 min (12 k-points, spin-polarised) on 4 vCPUs, summing to 18 min.", "r²SCAN relaxation (72 atoms, 12 k-points, 7 steps): 2.9 min on 4 vCPUs (Intel Xeon).", "r²SCAN single point with band energies, 2 runs (72 atoms, 12 k-points): 6 s (bands at 41 k-points) and 6 s (bands at 37 k-points) on one H100 GPU.", "r²SCAN single point with band energies (72 atoms, 12 k-points, bands at 22 k-points): 4.5 min on 4 vCPUs (Intel Xeon 6975P-C).", "r²SCAN+SOC single point with band energies (72 atoms, 8 k-points, bands at 15 k-points): 9 s on one H100 GPU.", "Together these used 1.7 vCPU-hours and 21 s of an H100."]}}